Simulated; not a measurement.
{"formula": "YInGa2", "space_group": "P4/mmm", "property": "optical response and colour of a metal", "method": {"name": "r²SCAN", "program": "dft", "known_error": "In our tests on 21 metals, its reflectance near 633 nm missed the measured one by 4 percentage points in the median, but by 19 to 28 in copper, TiN and AuAl₂, and in an earlier test by 38 in VN."}, "notes": ["The spectrum is that of independent particles, without local fields or spin–orbit coupling. The free electrons' damping isn't calculated, but taken as 0.1 eV. The transitions between bands are smeared by 0.1 eV, and their lifetimes, which would smooth peaks and dips, are left out.", "A reflectance is a flat surface's at normal incidence, and the colour is that of its mirror reflection in daylight. They and ε are means over polarisations. The film is free-standing and has that mean ε, and the sunlight is AM1.5G. The sphere is far smaller than the wavelength, and a value for a range is a mean over photon energy.", "The lowest plasmon is taken as the first energy at which ε₁ rises through zero with an ε₂ under 2, or under 5 if that zero is sharp. The strongest peak of energy loss can lie far higher. Over 8 eV ε₁ often grazes zero, so the plasmon can be many eV wide, and another zero could have counted. Its energy hasn't been tested against measurement."], "structure": {"cell": {"a": 4.453, "c": 4.233}, "sites": [["Y", "1a", 0, 0, 0], ["In", "1c", 0.5, 0.5, 0], ["Ga", "2e", 0, 0.5, 0.5]], "relaxed_in": "r²SCAN", "starting_structure": "a calculated one from the Alexandria database"}, "values": {"unscreened_plasma_energy_of_free_electrons_eV": 6.53, "least_unscreened_plasma_energy_over_polarisations_eV": 6.2, "polarisation_of_plasmon_and_onset": "along c", "lowest_plasmon_eV": 13.44, "interband_onset_eV": null, "reflectance_percent": {"450 nm": 69, "550 nm": 71, "633 nm": 70, "650 nm": 70}, "permittivity_at_633_nm": {"ε1": -15, "ε2": 29}, "interband_ε2": {"0.5 eV": 59, "0.75 eV": 19, "1 eV": 30, "1.25 eV": 44, "1.5 eV": 38, "2 eV": 27, "3 eV": 13, "5 eV": 6.9}, "plasmonic_quality_−ε1/ε2_at_633_nm": 0.51, "colour_CIELAB": {"L*": 87, "a*": -2, "b*": 1, "C*": 3}, "sunlight_absorbed_by_an_opaque_piece_percent": 28, "daylight_through_a_10_nm_film_percent": 15, "width_of_hyperbolic_range_eV": 0.0, "absorption_of_a_small_sphere_in_water_um2_per_um3": {"400 to 700 nm": 11, "700 to 1350 nm": 3.5}, "mean_interband_ε2_from_800_to_2500_nm": 34}, "ground_state": {"method": "r²SCAN", "program": "dft", "energy_above_hull_meV_per_atom": 69, "magnetic_order": "none"}, "notes_on_the_results": {"notes": ["The free electrons' plasma energy is 6.53 eV (6.2 across c and 7.1 along c). The plasmon is given for light polarised along c, where the crystal conducts best. With the transitions between bands, the lowest plasmon lies at 13.44 eV, where that polarisation's ε₁ rises through zero and ε₂, with the free electrons' part, is 0.13.", "Up to 8 eV, the mean ε₂ of the transitions between bands has a local peak of 44 at 1.3 eV. For light polarised along c, the ε₂ of the transitions between bands is already over 1 at 0.3 eV, the lowest energy that is looked at, so no onset is given. A clear window, in which it stays under 1 just above the plasmon, is looked for only where the plasmon lies under 5 eV.", "At 633 nm, depending on the polarisation, it reflects 71% across c and 66% along c, a contrast of 6 points by the unrounded values.", "The absorption of a small sphere of it in water has no strong, clear peak between 0.5 and 5 eV, but rises to 77 μm² per μm³ by 5 eV. The sphere's plasmon needs ε₁ near −3.5 and a small ε₂."]}, "run_times": {"this_property": ["r²SCAN single point with independent-particle optics (4 atoms, 686 k-points, 56 bands, k·p interpolation between the k-points): 29 s on 4 vCPUs (AMD EPYC)."]}}